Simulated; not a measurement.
{"formula": "MgCdPdO4", "space_group": "Imma", "property": "spin–orbit splittings at the band edges", "method": {"name": "r²SCAN with spin–orbit coupling", "program": "dft", "known_error": "In our tests on 11 semiconductors with no atom heavier than tellurium, r²SCAN's split-off energies were typically 5% under the measured ones (in Carrier and Wei, arXiv:cond-mat/0403409), while its gaps are usually too narrow, and its spin splittings have had only one test against measurement (Sakano et al., arXiv:1205.3005)."}, "notes": ["The bands, and so the gap, were made self-consistent with spin–orbit coupling, with no atom moved.", "The crystal has an inversion, which with time reversal keeps every level twofold, so no band's spins are split.", "Coordinates of k are in the reciprocal axes of the conventional cell.", "The remaining notes are on the crystal's structure and ground state.", "The gap of an oxide of Zn, Cd, In or tetravalent Sn in r²SCAN is often half the real one."], "values": {"r²SCAN_gap_without_the_coupling_eV": 1.09, "r²SCAN_gap_with_the_coupling_eV": 1.11, "valence_top_at": "near k = (0, 0, 0.42)", "conduction_bottom_at": "zone-boundary point k = (0, 0, 1)", "valence_spin_splitting_meV": 0, "valence_spin_splitting_coefficient_α_eV_Å": 0, "conduction_spin_splitting_meV": 0, "conduction_spin_splitting_coefficient_α_eV_Å": 0}, "structure": {"cell": {"a": 6.103, "b": 6.235, "c": 8.828}, "sites": [["Mg", "4c", 0.25, 0.25, 0.25], ["Cd", "4e", 0, 0.25, 0.6446], ["Pd", "4a", 0, 0, 0], ["O", "8h", 0, 0.0341, 0.2267], ["O", "8i", 0.2129, 0.25, 0.0091]], "relaxed_in": "r²SCAN", "starting_structure": "a guess, made by putting other elements into another crystal's structure, and relaxing or resizing it with learned potentials"}, "ground_state": {"method": "r²SCAN", "program": "dft", "energy_above_hull_meV_per_atom": 5, "magnetic_order": "none"}, "notes_on_the_results": {"notes": ["Without the coupling, neither edge is a threefold level that lies clear of the other bands, so no split-off energy is given."]}, "run_times": {"this_property": ["r²SCAN+SOC single point with band energies (14 atoms, 4×4×4 k-mesh, with a search for the band edges over many further k-points): 11 s on 16 vCPUs (Intel Xeon)."]}}